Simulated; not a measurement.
{"formula": "AgCuAl2Te4", "space_group": "I-4", "property": "point defect", "of": {"defect": "Te vacancy"}, "method": {"name": "HSE06 supercell at one k-point, with the atoms held where r²SCAN+rVV10 left them after a search in PBEsol, and corrected for its size", "program": "VASP 6.6.1, with our DFT code for the band gap and the permittivities, and pydefect 0.10.1 for the correction", "known_error": "Seven anion vacancies' levels were 0.5 eV from measured ones on average."}, "notes": ["Charges from +2 to −4 were calculated, in a supercell of 48 atoms whose images lie 11.5 Å apart. There, at one mean-value k-point, away from Γ, VASP relaxed 24 defect structures with PBEsol, and then, with r²SCAN+rVV10, the best at each charge that the defect held. A relaxation stops, often at its first step in the second functional, once it is predicted to gain under 4 meV more in the first or 8 meV in the second, and that gain is counted. One that runs out of steps may have up to 50 meV left. The size correction (after Kumagai and Oba) uses a static permittivity of 9.7 to 9.9 by axis.", "The remaining notes are on the crystal's structure and ground state.", "r²SCAN+rVV10 puts Cu's and Ag's filled d levels too high, so such a compound's gap is typically 0.6 to 1.1 eV too narrow, and can close.", "With spin–orbit coupling a gap in r²SCAN+rVV10 is usually too narrow, so it needn't be nearer the real one than the gap without."], "caution": "Some of these results are doubtful; see the notes after them.", "values": {"host_band_gap_eV": 2.12, "stable_charges": [2, 0, -1, -2], "transition_levels": [{"charges": "+2/0", "above_valence_band_eV": 0.32, "below_conduction_band_eV": 1.8}, {"charges": "0/-1", "above_valence_band_eV": 1.18, "below_conduction_band_eV": 0.94}, {"charges": "-1/-2", "above_valence_band_eV": 1.59, "below_conduction_band_eV": 0.53}]}, "structure": {"cell": {"a": 6.16, "c": 12.05}, "sites": [["Ag", "2a", 0, 0, 0], ["Cu", "2c", 0, 0.5, 0.25], ["Al", "2b", 0, 0, 0.5], ["Al", "2d", 0, 0.5, 0.75], ["Te", "8g", 0.2372, 0.2445, 0.3692]], "relaxed_in": "r²SCAN+rVV10", "starting_structure": "a calculated one from the Open Quantum Materials Database"}, "ground_state": {"method": "r²SCAN+rVV10", "program": "our DFT code", "energy_above_hull_meV_per_atom": 7, "magnetic_order": "none"}, "notes_on_the_results": {"notes": ["VASP then ran HSE06 on six of the defect's structures and on the perfect cell, with the atoms held. Those are the states that were stable in r²SCAN or might become so, and the hybrid hasn't tested any other charge. The valence-band top is the perfect cell's highest level, moved by r²SCAN's step from its k-point to the true top, and the gap of 2.1 eV is HSE06's by our DFT code. These values leave out spin–orbit coupling, which narrows the ground state's gap by 0.14 eV.", "As the Fermi level rises through the gap, the defect's charge goes from +2 to 0, then −1, then −2. (+2/0) lies 0.32 eV above the valence-band top and 1.80 eV below the conduction-band bottom. It takes more than one electron at once (negative U), and there the charge +1 lies 0.60 eV higher. (0/−1) lies 1.18 eV above the valence-band top and 0.94 eV below the conduction-band bottom. (−1/−2) lies 1.59 eV above the valence-band top and 0.53 eV below the conduction-band bottom.", "Counting from the valence-band top, the study from r²SCAN+rVV10's energies, in the same gap, has (+2/0) at 0.11 eV; (0/−1) at 1.24 eV; (−1/−2) at 1.64 eV.", "At a charge of +2, one Al atom nearby moves 1.2 Å away from the site, and then has 3 Te at 2.56 to 2.61 Å and 1 Ag at 2.82 Å, while one other Al atom moves 1.0 Å away from the site. At a charge of 0, one Ag atom nearby moves 2.7 Å, into the empty site, and then has 2 Al at 2.59 Å and 1 Cu at 2.74 Å. At a charge of −1, with one unpaired electron and 71% of the atoms' spin on one Ag, two Al and two Te, one Ag atom nearby moves 2.7 Å, into the empty site, and then has 2 Al at 2.50 to 2.53 Å and 1 Cu at 2.73 Å. At a charge of −2, one Ag atom nearby moves 2.3 Å, into the empty site, and then has 2 Al at 2.45 to 2.57 Å and 1 Cu at 2.56 Å.", "At a charge of 0, −1 and −2 it has in effect become Ag on Te's site beside a vacancy of Ag. No barrier to that change was calculated, so a plain vacancy may persist, with other levels. Only the nearest neighbours are listed, so longer bonds may be left out."]}, "run_times": {"this_property": ["Our DFT code, r²SCAN single point, 2 runs (8 atoms): 10 s (36 k-points) and 19 s (200 k-points) on 4 vCPUs (AMD EPYC).", "Our DFT code, r²SCAN single point with band energies, 3 runs (8 atoms): from 14 s (36 k-points, bands at 18 k-points) to 20 s (36 k-points, bands at 62 k-points) on 4 vCPUs (AMD EPYC), summing to 48 s.", "Our DFT code, HSE06 single point with band energies (8 atoms, 4×4×4 k-mesh, bands at 2 k-points): 80 s on 16 vCPUs (AMD EPYC).", "Our DFT code, r²SCAN DFPT Γ-point phonons, permittivity and Born charges with their ground state (8 atoms, 75 k-points, 6×6×6 k-mesh for the density and further k-points of its own for the field's response): 62 s on 16 vCPUs (AMD EPYC).", "pydefect, finite-size charge corrections, 31 runs: 2 to 3 s each on 4 vCPUs, summing to 67 s.", "Its runs, timed or not, include those on the perfect crystal, and the semilocal search for the defect's structures."]}}